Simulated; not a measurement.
{"formula": "La2Pd", "space_group": "Pnma", "property": "Bader charges", "method": {"name": "r²SCAN, with Bader's analysis of the density", "program": "our DFT code", "known_error": "In our tests on over 100 crystals, our DFT code's and VASP's mean charges of an element differed by 0.01 e in the median, and by about 0.3 e at most, in perchlorates, where our DFT code's match a calculation with all the electrons."}, "notes": ["Sites are numbered by element in the order of the structure's list, and are given only where an element's atoms differ by 0.05 e or more.", "A Bader charge is not an oxidation state: in a salt it's usually smaller, and in an alloy it also counts how the atoms share the space.", "Our own script averages the atoms' charges, and gives any maximum of the density on a bond between two like atoms of a non-metal or metalloid to those atoms.", "Electrons between the atoms, as in an electride, count as an atom's unless the density has a maximum there."], "values": {"mean_charges_e": {"La": 1.02, "Pd": -2.03}, "charges_of_unlike_sites_e": {"La1": 0.98, "La2": 1.05}, "mean_basin_volumes_Å3": {"La": 26.9, "Pd": 33.9}}, "structure": {"cell": {"a": 7.345, "b": 5.237, "c": 9.126}, "sites": [["La", "4c", 0.0014, 0.25, 0.1671], ["La", "4c", 0.1438, 0.25, 0.5979], ["Pd", "4c", 0.2434, 0.25, 0.9225]], "relaxed_in": "r²SCAN", "starting_structure": "a calculated one from the Alexandria database"}, "ground_state": {"method": "r²SCAN", "program": "our DFT code", "energy_above_hull_meV_per_atom": 24, "magnetic_order": "none"}, "run_times": {"this_property": ["Our DFT code, r²SCAN single point with Bader charges (12 atoms, 240 k-points): 48 s on 4 vCPUs (AMD EPYC)."]}}